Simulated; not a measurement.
{"formula": "BaTiO3", "space_group": "Amm2", "property": "surface energy and band edges", "of": {"face": "(0 1 0)", "termination": "half a plane of O, with BaTiO at 1.39 Å beneath it as cut"}, "method": {"name": "r²SCAN on a slab, with HSE06 for the band edges that are marked so", "program": "dft", "known_error": "In our tests on ten faces, ionisation energies were on average 0.4 eV off in HSE06 and 0.8 in r²SCAN, and up to 1.1 and 1.7 too low (MgO), and seven faces' affinities 0.3 and 0.4 eV off on average, and up to 0.9 and 1.2; the surface energy is untested."}, "notes": ["Those differ slightly, which adds to the error of any difference between the runs, and can by itself fail a check.", "The band edges are the crystal's own, and leave out the face's states in the gap.", "The cut leaves half of one plane on each side, and a face that ends in a whole plane can have very different values.", "The cut breaks 26.3 Ba–O (2.80 to 2.86 Å) and 8.8 Ti–O (2.21 Å) bonds per nm², for the two new faces together.", "The slab is bare and stoichiometric. A learned potential (PET-OMat) chose its cut and starting positions, from which r²SCAN relaxed it, with its middle held. A reconstruction may have been missed.", "The remaining notes are on the crystal's structure and ground state.", "The gap in r²SCAN is typically 20 to 30% too narrow, by our tests."], "values": {"surface_energy_J_per_m2": 1.14, "ionisation_energy_eV": 6.2, "electron_affinity_eV": 3.54, "ionisation_energy_hse06_eV": 6.91, "electron_affinity_hse06_eV": 3.16, "gap_at_face_eV": 2.55, "filled_surface_states_above_valence_top_eV": 0.11, "tensile_surface_stress_averaged_over_directions_N_per_m": -0.1, "outer_atoms_move_out_from_slab_middle_A": {"O": -0.24}}, "measured": ["Measured on BaTiO3 (phase not stated): electron affinity 3.82 eV (conduction band minimum relative to vacuum).", "Measured on BaTiO3 (P4mm): electron affinity 3.82 eV."], "structure": {"cell": {"a": 3.963, "b": 5.716, "c": 5.749}, "sites": [["Ba", "2a", 0, 0, 0], ["Ti", "2b", 0.5, 0, 0.4844], ["O", "2a", 0, 0, 0.5181], ["O", "4e", 0.5, 0.243, 0.2713]], "relaxed_in": "r²SCAN", "starting_structure": "a measured one from the Crystallography Open Database", "slab": {"atoms": 35, "thickness_A": 20.0, "surface_cell": {"a": 3.96, "b": 5.75, "gamma": 90.0}}}, "ground_state": {"method": "r²SCAN", "program": "dft", "energy_above_hull_meV_per_atom": 0, "magnetic_order": "none"}, "run_times": {"this_property": ["The learned potential PET-OMat, first guess at the structure, which DFT may not use (5 atoms): 9 s on 4 vCPUs (AMD EPYC).", "The learned potential PET-OMat, screening and relaxations of candidate slabs, 4 runs (at most 128 atoms): from 31 s (1 face) to 2.4 min (12 faces) on 16 vCPUs, summing to 4.2 min.", "r²SCAN single point, 14 runs: from 4 s (5 atoms, 175 k-points) to 68 s (35 atoms, 24 k-points, cell with vacuum) on 4 vCPUs (AMD EPYC), summing to 5.5 min.", "r²SCAN single point, 5 runs: from 19 s (40 atoms, 15 k-points, cell with vacuum) to 4.5 min (90 atoms, 42 k-points, cell with vacuum) on 16 vCPUs (AMD EPYC), summing to 7.0 min.", "r²SCAN relaxation in a fixed cell, 6 runs (cell with vacuum): from 14 s (20 atoms, 16 k-points, 6 steps) to 41 s (60 atoms, 8 k-points, 7 steps) on 16 vCPUs (AMD EPYC), summing to 2.3 min.", "r²SCAN single point with band energies, 3 runs (cell with vacuum): from 26 s (30 atoms, 25 k-points, bands at 34 k-points) to 81 s (60 atoms, 15 k-points, bands at 35 k-points) on 16 vCPUs (AMD EPYC), summing to 2.8 min.", "r²SCAN single point with band energies, 2 runs (5 atoms, bands at 1 k-point): 4 s (108 k-points) and 5 s (128 k-points) on 4 vCPUs (AMD EPYC).", "HSE06 single point with band energies (5 atoms, 128 k-points, bands at 1 k-point): 9 s on 16 vCPUs (AMD EPYC).", "HSE06 single point, 3 runs (cell with vacuum): from 46 s (20 atoms, 9 k-points) to 3.9 min (40 atoms, 6 k-points) on 16 vCPUs (AMD EPYC), summing to 8.0 min.", "r²SCAN single point, 2 runs (30 atoms, cell with vacuum): 32 s (30 k-points) and 1.9 min (196 k-points) on 16 vCPUs (AMD EPYC).", "Together these used 7.5 vCPU-hours.", "These runs were for 5 cuts of its faces together."]}}